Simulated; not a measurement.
{"step": "H in the O vacancy + H on a nearby anion → the vacancy + H₂, in a cell of charge +2", "site": "a vacancy of O", "place": "0.1 Å into the amorphous Al₂O₃ from interface 1, the upper cation-terminated (001) face of InP under Al₂O₃", "stack": "Al₂O₃ on In-terminated InP(001)", "series": ["the reactions of one O vacancy (at O107, a vacancy of O) in a stack of Al₂O₃ on In-terminated InP(001), by the reagent"], "model": "The clean cell has 262 atoms and is 11.8 × 11.8 Å in the plane. It repeats 19 Å of InP and 13 Å of amorphous Al₂O₃, with no vacuum. The cell is a periodic stack of 19 Å of InP(001), at its own r²SCAN lattice in the plane, and 13 Å of amorphous Al₂O₃, of about 3.2 g/cm³. The channel's two faces have 34 In–O and 2 In–H bonds. The film has just enough oxygen to close every shell. The learned potentials NEP89 and PET-MAD melted the film and cooled it over about 140 ps, with restraints that kept the faces' chosen bonds, the layers and a small dipole, and kept it from crystallising. It was chosen from several such quenches for a clean gap and a weak field in the channel, in r²SCAN, as Al₂O₃ on cation-terminated In₀.₅Ga₀.₅As(001), whose elements were then changed. r²SCAN made and undid 12 defects in it, to let it settle, and relaxed its atoms and its period. A real interface has many local structures, and this is only one model. The disorder of so small a cell leaves a built-in field of about 0.5 V/nm in the film, in HSE06, which shifts its levels with depth.", "method": "Plane-wave PAW DFT in our DFT code, with waves that fade out about a cutoff of 510 eV and end at 561, the one k-point (¼, ¼, ¼) and 0.01 eV of Gaussian smearing. A model of springs sketched routes for this step, with its possible partners and the sides from which they meet. A learned potential followed those, and proposed 4 routes. The meta-GGA r²SCAN took a single point at each one's top, and relaxed the ends of each, with all atoms free in a fixed lattice. It ran a climbing-image nudged elastic band of five inner images on 2 of them, and the one with about the lowest top is given, with a preference for the named bonds and for low ends. That path dipped under an end, so it was run again from the dip. The screened hybrid HSE06 then relaxed that route's ends and band again. The values in the double range-separated hybrid HISS are single points on HSE06's structures. A charge's periodic images are removed by this study's own solution of Komsa and Pasquarello's model for layered dielectrics. A band edge is the bulk's in the same functional, lined up by the potential in its layer. Every functional's start, top and end were solved with a search for lower electronic states. This is one step at one site of one model, and another mechanism can be lower. The energies have no vibrations, tunnelling or temperature.", "known_errors": "Against 10 measured activation energies of H₂'s reaction with dangling bonds and of the H's loss, with zero-point terms, HSE06 was 0.35 eV off on average (16% of their size). That missed our marks, but beat predicting no change between like cases. The others' mean misses were: HISS 0.36 eV (17%), r²SCAN 0.39 eV (18%). At the Si and Ge of a channel, its barriers counted from H₂ in the gas were on average 0.33 eV too low (21%), and its energies to free an H atom 0.48 eV too high (18%). Some of the measured barriers count from H₂ dissolved in the oxide, which could move that first error by 0.1 eV (6%) either way. Those are all in Si, SiGe, SiC or SiO₂, and no other material's, passivant's or step's energy was checked. In 162 cases drawn at random, a wider search from another seed found a top over 0.1 eV lower in r²SCAN for 11, by up to 1.05 eV (65% of its barrier). In 124 cases, VASP's r²SCAN barrier on the same structures differed by 0.01 eV on average (0.9%).", "notes": ["In r²SCAN another route's start, with the reactants placed otherwise, lies 0.37 eV under this one's, so the barrier from there is that much higher."], "conventions": "The reaction energy is the end's less the start's. Each is this route's own local minimum, with the reactants or the products side by side, and their lowest form can lie well under it. Atoms keep their numbers in the clean stack, but for added ones and the site's own H, which follow those, and z runs across the layers. Each near atom is given in one periodic image, so a bond may cross the cell's edge. An IAO charge is an atom's charge in our DFT code's intrinsic atomic orbitals. This thin cell's gap is wider than the bulk's, so it can hold a carrier on atoms that it would leave in a thick layer.", "bonds_in_HSE06": {"broken": ["In98–H263", "O137–H264", "Al145–H263"], "formed": ["H263–H264"]}, "barrier_eV": {"HSE06": 2.42, "HISS": 2.56, "r²SCAN": 2.36}, "reverse_barrier_eV": {"HSE06": 0.82, "HISS": 0.89, "r²SCAN": 0.85}, "reaction_energy_eV": {"HSE06": 1.6, "HISS": 1.67, "r²SCAN": 1.51}, "agreement_of_the_functionals": {"spread_of_the_barrier": "0.20 eV, or 8% of HSE06's barrier", "all_give_the_reaction_energy_one_sign": true}, "paths": {"HSE06": {"distance_along_it_angstrom": [0.0, 1.58, 2.18, 3.6, 5.86, 6.32, 7.42], "uncorrected_energy_eV": [0.0, 0.54, 0.73, 2.42, 1.6, 1.63, 1.6], "lengths_angstrom": {"In97–H263": [3.29, 3.17, 3.17, 3.4, 3.21, 3.21, 2.95], "In98–H263": [2.04, 2.15, 2.17, 2.63, 3.01, 3.03, 3.01], "O111–H264": [1.73, 0.97, 0.97, 1.31, 2.99, 3.16, 3.33], "O137–H264": [0.99, 2.19, 2.8, 3.49, 4.65, 4.96, 4.65], "Al145–H263": [1.71, 1.68, 1.68, 1.78, 2.14, 2.18, 2.13], "H263–H264": [3.36, 2.76, 2.57, 1.0, 0.76, 0.76, 0.76]}}, "r²SCAN": {"distance_along_it_angstrom": [0.0, 1.07, 2.45, 3.79, 5.44, 6.75, 7.9], "uncorrected_energy_eV": [0.0, 0.26, 0.81, 2.36, 1.56, 1.54, 1.51], "lengths_angstrom": {"In97–H263": [3.23, 3.14, 3.11, 3.38, 3.09, 3.27, 2.9], "In98–H263": [2.04, 2.13, 2.19, 2.62, 2.95, 3.04, 3.02], "O111–H264": [1.75, 1.03, 0.97, 1.3, 2.66, 3.28, 3.35], "O137–H264": [0.99, 1.59, 2.92, 3.47, 4.29, 4.99, 4.66], "Al145–H263": [1.71, 1.69, 1.68, 1.77, 2.03, 2.19, 2.13], "H263–H264": [3.38, 3.01, 2.51, 1.01, 0.76, 0.76, 0.76]}}}, "hydrogen's_vibrations_in_r²SCAN": {"moving_atoms_with_all_others_held": ["H263", "H264"], "harmonic_modes_per_cm": {"start": [703, 873, 894, 1187, 1451, 3047], "top": ["1162i", 381, 1016, 1144, 1679, 1842], "end": [196, 314, 379, 486, 860, 4102]}, "zero_point_energy_to_add_eV": {"barrier": {"H": -0.13, "D": -0.092}, "reverse_barrier": {"H": -0.017, "D": -0.012}, "reaction_energy": {"H": -0.113, "D": -0.08}}}, "rates": {"about": "Estimates as (kT/h) exp(−barrier/kT), with any zero-point term above, and with no entropy or tunnelling. They are for atoms that already lie as at that end, so the supply of a reactant isn't in them. A barrier under 0.15 eV has none, nor has a path with no top between its ends, or an end that is held or that lies over a dip. The isotope ratio is from the harmonic partition functions of the modes above. An error of 0.1 eV is a factor of 18 at 125 °C, and of 6 at 400 °C.", "forward at 125 °C": {"log10_per_second": {"HSE06": -16.1, "HISS": -17.8, "r²SCAN": -15.3}, "spread_in_decades": 2.5, "rate_over_that_with_D_for_every_moving_H": 3.0}, "forward at 400 °C": {"log10_per_second": {"HSE06": -4.0, "HISS": -5.0, "r²SCAN": -3.5}, "spread_in_decades": 1.5, "rate_over_that_with_D_for_every_moving_H": 2.1}, "reverse at 125 °C": {"log10_per_second": {"HSE06": 2.8, "HISS": 1.9, "r²SCAN": 2.4}, "spread_in_decades": 0.9, "rate_over_that_with_D_for_every_moving_H": 2.1}, "reverse at 400 °C": {"log10_per_second": {"HSE06": 7.1, "HISS": 6.6, "r²SCAN": 6.9}, "spread_in_decades": 0.5, "rate_over_that_with_D_for_every_moving_H": 2.0}}, "electrons_in_HSE06": {"gap of InP, eV": 1.32, "start": {"iao_charges": {"H263": -0.23, "H264": 0.38, "Al145": 1.21, "In97": 0.75, "In98": 0.65, "O111": -0.9}, "localised orbitals over the valence edge of InP": [{"eV": 1.89, "spin": "both", "filling": 0.0, "largest_shares": {"In97": 0.22, "P91": 0.08, "P94": 0.07, "H263": 0.05}}]}, "top": {"iao_charges": {"H263": -0.19, "H264": 0.28, "Al145": 1.32, "In97": 0.74, "In98": 0.7, "O111": -0.89}, "localised orbitals over the valence edge of InP": [{"eV": 1.82, "spin": "both", "filling": 0.0, "largest_shares": {"In97": 0.23, "P91": 0.08, "P94": 0.07, "H263": 0.06}}]}, "end": {"iao_charges": {"H263": 0.04, "H264": 0.08, "Al145": 1.35, "In97": 0.72, "In98": 0.68, "O111": -0.89}, "localised orbitals over the valence edge of InP": [{"eV": 1.91, "spin": "both", "filling": 0.0, "largest_shares": {"In97": 0.17, "P91": 0.07, "P94": 0.07, "H263": 0.05}}]}}, "ends_in_HSE06": {"start": [{"atom": "H263", "bonds_angstrom": {"Al145": 1.707, "In98": 2.044}, "bond_angles_degrees": [121.9]}, {"atom": "H264", "bonds_angstrom": {"O137": 0.992}}, {"atom": "Al145", "bonds_angstrom": {"H263": 1.707, "O231": 1.75, "O134": 1.754, "O111": 1.779}, "bond_angles_degrees": [102.7, 104.6, 108.0, 109.2, 113.5, 118.4]}, {"atom": "In97", "bonds_angstrom": {"O109": 2.028, "P91": 2.463, "P94": 2.464}, "bond_angles_degrees": [105.4, 121.7, 121.9]}, {"atom": "In98", "bonds_angstrom": {"H263": 2.044, "O110": 2.1, "P90": 2.459, "P89": 2.55}, "bond_angles_degrees": [90.3, 93.0, 94.5, 120.8, 123.3, 130.9]}, {"atom": "O111", "bonds_angstrom": {"Al202": 1.779, "Al145": 1.779, "In99": 2.412}, "bond_angles_degrees": [95.9, 111.8, 150.3]}], "end": [{"atom": "H263", "bonds_angstrom": {"H264": 0.763}}, {"atom": "H264", "bonds_angstrom": {"H263": 0.763}}, {"atom": "Al145", "bonds_angstrom": {"O134": 1.702, "O231": 1.71, "O111": 1.719}, "bond_angles_degrees": [105.9, 121.1, 125.6]}, {"atom": "In97", "bonds_angstrom": {"O109": 2.023, "P91": 2.459, "P94": 2.472}, "bond_angles_degrees": [105.2, 122.5, 125.9]}, {"atom": "In98", "bonds_angstrom": {"O110": 2.058, "P90": 2.421, "P89": 2.495}, "bond_angles_degrees": [96.2, 123.5, 140.1]}, {"atom": "O111", "bonds_angstrom": {"Al145": 1.719, "Al202": 1.792, "In99": 2.224}, "bond_angles_degrees": [99.0, 105.2, 153.9]}]}, "near_atoms_in_HSE06_angstrom": {"start": {"H264": [1.56, 1.74, 0.67], "H263": [0.75, -1.42, -0.14], "O111": [-0.02, 1.08, 0.91], "Al145": [0.31, -0.62, 1.3], "P89": [0.69, 1.15, -2.35], "O231": [-1.18, -1.21, 2.0], "In98": [2.19, -0.68, -1.39], "H114": [-2.85, 0.55, 0.17], "O134": [1.78, -0.72, 2.26], "In99": [-0.64, 2.78, -0.69], "Al202": [-0.46, 2.02, 2.35], "O137": [2.42, 2.22, 0.78], "O110": [3.54, -0.37, 0.18], "O171": [1.2, 2.04, 3.14], "P94": [-2.32, -1.75, -2.58], "O184": [-0.99, 3.47, 1.55], "Al147": [-2.34, -0.31, 3.12], "O155": [-1.73, 1.32, 3.37], "Al248": [3.81, 1.1, 1.03], "In97": [-1.11, -3.68, -1.65], "Al252": [2.22, 0.44, 3.62], "Al210": [3.66, -1.49, 1.75], "Al234": [2.2, 3.23, 2.28], "Al188": [-1.33, -2.71, 3.18], "O200": [0.42, -2.74, 3.64], "O105": [0.59, 4.43, -0.55], "O113": [3.77, -3.09, 0.81], "P90": [3.79, -2.18, -2.49], "O109": [-2.49, -4.72, -0.58], "O238": [1.43, 4.74, 2.11], "O112": [1.73, -5.13, 0.28], "P91": [0.69, -4.81, -2.89]}, "top, those over 0.1 Å from the start": {"H264": [0.0, 0.0, 0.0], "H263": [0.28, -0.93, -0.2], "O111": [-0.23, 0.9, 0.93], "Al145": [0.25, -0.7, 1.57], "O231": [-1.26, -1.32, 2.09], "In98": [2.45, -0.41, -1.6], "H114": [-2.93, 0.51, 0.24], "In99": [-0.56, 2.88, -0.69], "O137": [2.51, 2.33, 0.65], "O171": [1.2, 1.98, 3.05], "Al248": [3.73, 1.17, 0.99], "Al234": [2.21, 3.17, 2.12], "Al188": [-1.36, -2.75, 3.28], "O105": [0.56, 4.58, -0.59]}, "end, those over 0.1 Å from the start": {"H264": [0.77, -1.96, 0.17], "H263": [0.21, -1.62, -0.23], "O111": [-0.3, 1.1, 0.95], "Al145": [0.16, -0.45, 1.54], "O231": [-1.28, -1.2, 2.07], "In98": [2.58, -0.45, -1.67], "In99": [-0.42, 2.69, -0.59], "Al202": [-0.52, 2.11, 2.42], "O137": [2.46, 2.35, 0.68], "O184": [-0.97, 3.57, 1.6], "Al147": [-2.42, -0.25, 3.21], "Al248": [3.69, 1.2, 0.99], "In97": [-1.13, -3.8, -1.7], "Al234": [2.18, 3.21, 2.14], "P90": [3.96, -2.22, -2.58]}}, "other_routes_in_r²SCAN": ["Its end relaxed to quite another structure.", "Its top lies 0.09 eV over the given one's."], "in_a_second_code_eV": {"about": "r²SCAN single points on the same structures, over the start and uncorrected.", "VASP 6.6.1": {"top": 2.37, "end": 1.54}, "our DFT code": {"top": 2.36, "end": 1.51}}, "run_times": ["r²SCAN relaxation in our DFT code (262 atoms): 101 s on 16 vCPUs (AMD EPYC).", "r²SCAN single point with a search for lower states in our DFT code, 4 runs (262 to 263 atoms): 168 to 622 s each on 16 vCPUs (AMD EPYC, Intel Xeon).", "searches for saddles and their ends with a learned potential, and not DFT (263 atoms): 106 s on one shared H100.", "r²SCAN single point in our DFT code, 4 runs (263 atoms): 82 to 172 s each on 16 vCPUs (AMD EPYC, Intel Xeon).", "r²SCAN relaxation of a reaction's end in our DFT code, 12 runs (263 atoms): 177 to 1,274 s each on 16 vCPUs (AMD EPYC, Intel Xeon, Intel Xeon 6975P-C).", "r²SCAN elastic band in our DFT code, 3 runs (263 atoms): 1,306 to 3,010 s each on 32 vCPUs (AMD EPYC, Intel Xeon).", "HSE06 relaxation in our DFT code (262 atoms): 233 s on 32 vCPUs (AMD EPYC).", "HSE06 single point with a search for lower states in our DFT code (262 atoms): 54 s on one H200.", "HSE06 relaxation of a reaction's end in our DFT code, 2 runs (263 atoms): 219 to 255 s each on 32 vCPUs (AMD EPYC).", "HSE06 elastic band in our DFT code (263 atoms): 4,574 s on 32 vCPUs (Intel Xeon).", "HSE06 single point with a search for lower states in our DFT code, 3 runs (263 atoms): 45 to 47 s each on one H100.", "HISS single point with a search for lower states in our DFT code, 3 runs (263 atoms): 61 to 62 s each on one H100.", "HISS single point with a search for lower states in our DFT code (262 atoms): 61 s on one H200.", "r²SCAN displacements of hydrogen in our DFT code, 3 runs (263 atoms): 454 to 1,249 s each on 16 vCPUs (AMD EPYC, Intel Xeon)."]}